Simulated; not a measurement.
{"material": "amorphous SiO₂/largely crystalline HfO₂ with an oxide layer of 75% Sr and 25% Al", "family": "dipole layers between amorphous silica and largely crystalline hafnia", "design": {"dopant": "Al", "codopant": "Sr", "share": 75}, "added_cations_1e14_per_cm2": {"Al": 1.81, "Sr": 5.44}, "method": "Learned potentials made this structure. NEP89 quenched the two films, and PET-MAD relaxed them, and then, with every mass set to 25 u, melted the middle of the stack at 5000 K, held it at 3200 K for 4.5 ps, cooled it to 1400 K in 9 ps and then to 100 K, and relaxed it. r²SCAN at 500 eV (PAW, Γ point, dipole correction) then relaxed it for up to 12 steps, towards 0.12 eV/Å. Atoms tagged 0 stayed where the potentials put them, and those tagged 2 moved as one body. The undoped stacks' and crystalline oxides' values were calculated beforehand in the DFT code, with the same PAW files. A threshold shift is the vacuum step of a blank, which is the same stack with a layer of HfO₂, less this stack's.", "check_against_measurements": "This method missed its check: for six elements, differences between mean shifts were 0.32 V off, where 0.25 was allowed and predicting no change gives 0.44. That supports a large change's direction, and not its size. The other quantities are unchecked. Measured with Al alone, in other stacks: +40 mV for each 10¹⁴/cm² (Suarez-Segovia et al., IEEE Electron Device Letters), and +0.12 V for 0.56 nm of its oxide (Zheng et al., IEEE Transactions on Electron Devices, 2022). Measured with Sr alone, in other stacks: the most negative of five caps of unknown dose (Kirsch et al., Applied Physics Letters, 2008), whose shifts were 0.25 to 0.6 V in size (Sivasubramani et al., VLSI Symposium 2007).", "limits": "There is no silicon channel, gate metal or fixed charge, and the layer was put at the interface by hand. The potentials have no explicit long-range electrostatics. PET-MAD's energies favour large dipoles more than r²SCAN's do, so it probably exaggerates differences between layers. The slab's free faces can set its gap. The melt's height is fixed by an assumed volume for each oxide, which the added thickness mostly repeats.", "note": "This is one small glass. Its step scatters from glass to glass by 0.6 to 1.2 V, depending on the layer, so only the mean of many is a prediction. A state's shares are as the DFT code divides it among the atoms, and another division would give other shares.", "zero_of_the_shifts": "The blank only adds HfO₂ to HfO₂, which should shift nothing, yet its vacuum step lies 0.26 ± 0.05 V from that of the stack with no layer, for an unknown cause. So the zero of these shifts is unsure by about that much, and those from the blank were mostly more negative than the measured ones.", "threshold_shift_of_all_cells_V": {"mean": -0.864, "standard_error": 0.083, "cells": 128, "mean_from_the_stack_with_no_layer": -0.599}, "r2SCAN": {"vacuum_step_hafnia_less_silica_eV": -1.29, "slab_gap_eV": 3.027, "highest_filled_state_shares": {"Si": 0.06, "O": 0.94, "Hf": 0.0, "Al": 0.0, "Sr": 0.0}, "lowest_empty_state_shares": {"Si": 0.0, "O": 0.45, "Hf": 0.53, "Al": 0.0, "Sr": 0.01}, "threshold_shift_V": -0.129, "largest_force_left_eV_per_angstrom": 0.13, "dopants": {"Al": {"effective_coordination_number": 3.93, "oxygen_bond_angstrom": 1.752, "share_of_its_oxygens_on_Si": 0.29, "share_of_its_oxygens_on_Hf": 0.57}, "Sr": {"effective_coordination_number": 5.65, "oxygen_bond_angstrom": 2.567, "share_of_its_oxygens_on_Si": 0.59, "share_of_its_oxygens_on_Hf": 0.41}}, "Si_O_Si_bridges": 42, "oxygens_on_one_Si": 12, "O_O_bonds": 0}, "structure_from_the_learned_potentials": {"cell_angstrom": [10.5, 10.5, 29.0], "elements": "Si O O Si Si Si Si O O Si Si O Si O O O O O O Si O O Si O O O O Si O Si O Si O O O O O O Si O O O Si O Si O Si Si O Si O Si Si O O Si O O O O O O O Si O Si O O O O O O O O O Hf Hf Hf O O O Hf O Hf O Hf O Hf Hf Hf O O O Hf O O Hf Hf O O Hf Hf O O O Hf O O Hf O O Hf O O O O O Hf Hf O O Hf O O Hf O O Hf Hf O O O O O O O O O O O Hf O O O Al Sr O O O O O O Al Sr Sr O O O Sr Sr Sr", "tags": "00011000001101010111011001100101111101110100111110001101111001001010101012121222221222212211211211212121112211121121212211221222211121121121112211111111111111111", "positions_angstrom": [[0.76, 0.581, 5.956], [4.452, 4.374, 8.122], [8.65, 3.185, 6.845], [2.201, 3.852, 11.712], [9.776, 4.347, 10.623], [4.683, 7.5, 6.656], [5.706, 1.906, 6.049], [0.191, 9.733, 6.663], [2.17, 0.05, 5.304], [8.631, 1.666, 6.256], [8.121, 6.966, 10.845], [3.031, 7.909, 10.468], [9.533, 9.768, 7.806], [2.762, 5.869, 15.166], [4.379, 6.017, 6.043], [9.089, 3.061, 11.354], [1.183, 1.844, 6.882], [0.586, 8.705, 11.485], [9.292, 5.841, 11.117], [8.642, 1.594, 11.955], [5.341, 3.475, 5.784], [5.6, 10.334, 9.693], [7.428, 6.492, 13.858], [3.704, 10.429, 7.559], [3.813, 7.754, 8.012], [7.281, 1.182, 11.173], [0.816, 4.384, 11.109], [9.352, 4.511, 7.449], [2.787, 3.875, 6.146], [2.021, 4.476, 14.85], [4.206, 8.718, 5.665], [4.142, 2.731, 15.963], [9.998, 10.1, 9.332], [5.118, 3.937, 15.613], [8.821, 7.184, 14.473], [5.931, 9.523, 12.283], [7.197, 1.58, 5.506], [4.824, 1.341, 11.836], [3.147, 4.492, 9.114], [6.093, 7.208, 14.402], [8.646, 0.603, 7.499], [3.442, 4.329, 10.743], [1.56, 3.396, 7.093], [2.054, 3.38, 8.638], [2.465, 7.511, 8.907], [0.452, 4.591, 15.202], [2.208, 8.756, 11.596], [3.344, 1.207, 11.139], [1.099, 8.156, 8.631], [7.62, 7.162, 7.804], [9.89, 1.242, 5.263], [4.726, 0.668, 8.589], [5.963, 0.232, 11.264], [2.305, 2.253, 11.8], [8.622, 8.436, 7.801], [9.867, 9.556, 10.817], [7.334, 6.81, 9.422], [3.654, 1.452, 9.576], [2.262, 4.485, 13.195], [9.582, 4.357, 9.045], [0.354, 4.46, 6.814], [8.655, 8.484, 10.971], [4.675, 0.869, 5.329], [4.265, 4.461, 6.498], [9.704, 0.392, 11.747], [3.661, 10.243, 5.934], [2.401, 5.877, 8.95], [8.454, 5.859, 7.22], [2.7, 10.287, 11.492], [5.608, 1.663, 7.666], [7.192, 6.678, 12.156], [6.298, 7.531, 6.917], [2.6, 4.631, 19.486], [6.579, 1.564, 23.735], [7.771, 8.648, 19.51], [5.141, 1.563, 22.209], [9.231, 8.409, 16.208], [10.396, 5.059, 22.204], [6.253, 10.312, 21.922], [9.024, 5.058, 23.673], [3.727, 6.819, 21.729], [10.391, 1.563, 22.206], [8.808, 3.821, 17.411], [5.138, 8.565, 22.214], [3.725, 10.316, 21.726], [7.726, 10.312, 23.307], [8.985, 3.303, 21.721], [3.536, 6.745, 19.597], [7.729, 6.811, 23.307], [7.73, 3.308, 23.305], [1.012, 8.35, 16.093], [10.147, 1.889, 15.594], [3.768, 8.568, 23.687], [2.938, 7.476, 16.288], [7.571, 5.622, 19.128], [8.979, 6.813, 21.722], [3.503, 10.45, 19.561], [9.082, 10.433, 19.558], [1.327, 8.564, 23.734], [10.046, 4.864, 19.987], [2.476, 6.813, 23.311], [8.24, 3.71, 19.264], [6.262, 3.312, 21.913], [5.062, 1.476, 20.05], [7.815, 1.417, 19.058], [4.249, 3.351, 19.563], [1.013, 3.311, 21.914], [6.585, 5.059, 23.734], [6.214, 1.541, 17.857], [3.787, 9.018, 15.612], [4.201, 2.415, 17.579], [2.478, 3.311, 23.308], [10.272, 1.595, 20.063], [2.24, 10.191, 18.0], [1.005, 6.813, 21.921], [4.949, 8.422, 20.086], [1.003, 10.314, 21.92], [1.132, 3.217, 19.528], [2.474, 10.314, 23.311], [9.02, 8.563, 23.677], [7.313, 8.137, 16.822], [8.979, 6.887, 19.595], [3.769, 1.564, 23.683], [3.734, 3.31, 21.725], [6.081, 8.449, 18.4], [6.254, 6.814, 21.923], [1.332, 5.06, 23.734], [10.39, 8.564, 22.207], [5.145, 5.06, 22.21], [2.598, 1.852, 19.747], [5.25, 10.226, 18.082], [10.276, 8.633, 20.107], [8.976, 10.314, 21.72], [6.269, 3.442, 18.614], [2.606, 3.118, 15.491], [6.58, 8.562, 23.737], [9.828, 9.86, 17.797], [9.854, 7.213, 17.875], [1.327, 1.566, 23.735], [7.168, 1.402, 16.127], [1.016, 8.622, 18.431], [4.929, 5.193, 20.137], [3.773, 5.062, 23.679], [9.019, 1.558, 23.68], [10.253, 3.41, 16.418], [5.946, 9.695, 14.895], [7.448, 4.933, 14.2], [2.131, 6.95, 18.094], [8.233, 1.741, 13.512], [4.468, 1.383, 15.153], [2.481, 8.613, 19.925], [8.799, 9.92, 15.065], [8.674, 1.141, 15.163], [6.659, 5.389, 16.661], [4.8, 7.361, 12.328], [4.679, 7.042, 17.799], [2.526, 8.032, 12.98], [0.904, 3.142, 17.677], [0.486, 6.742, 13.424], [1.997, 0.373, 15.72], [6.136, 2.984, 13.692]]}, "structure_after_r2SCAN": {"cell_angstrom": [10.5, 10.5, 29.0], "elements": "Si O O Si Si Si Si O O Si Si O Si O O O O O O Si O O Si O O O O Si O Si O Si O O O O O O Si O O O Si O Si O Si Si O Si O Si Si O O Si O O O O O O O Si O Si O O O O O O O O O Hf Hf Hf O O O Hf O Hf O Hf O Hf Hf Hf O O O Hf O O Hf Hf O O Hf Hf O O O Hf O O Hf O O Hf O O O O O Hf Hf O O Hf O O Hf O O Hf Hf O O O O O O O O O O O Hf O O O Al Sr O O O O O O Al Sr Sr O O O Sr Sr Sr", "tags": "00011000001101010111011001100101111101110100111110001101111001001010101012121222221222212211211211212121112211121121212211221222211121121121112211111111111111111", "positions_angstrom": [[0.76, 0.581, 5.956], [4.452, 4.374, 8.122], [8.65, 3.185, 6.845], [2.305, 3.856, 11.686], [9.836, 4.4, 10.603], [4.683, 7.5, 6.656], [5.706, 1.906, 6.049], [0.191, 9.733, 6.663], [2.17, 0.05, 5.304], [8.631, 1.666, 6.256], [8.147, 7.036, 10.794], [3.076, 8.029, 10.43], [9.533, 9.768, 7.806], [3.288, 6.007, 15.036], [4.379, 6.017, 6.043], [9.13, 3.143, 11.333], [1.183, 1.844, 6.882], [0.65, 8.808, 11.432], [9.33, 5.897, 11.07], [8.695, 1.648, 11.848], [5.341, 3.475, 5.784], [5.649, 10.352, 9.658], [7.72, 6.64, 13.754], [3.704, 10.429, 7.559], [3.813, 7.754, 8.012], [7.368, 1.295, 10.989], [0.866, 4.416, 11.178], [9.352, 4.511, 7.449], [2.787, 3.875, 6.146], [2.416, 4.695, 14.728], [4.206, 8.718, 5.665], [4.529, 2.894, 15.686], [10.054, 10.16, 9.287], [5.483, 4.097, 15.256], [9.109, 7.434, 14.215], [6.178, 9.666, 12.254], [7.197, 1.58, 5.506], [4.936, 1.418, 11.755], [3.156, 4.494, 9.1], [6.435, 7.237, 14.498], [8.646, 0.603, 7.499], [3.522, 4.234, 10.677], [1.56, 3.396, 7.093], [2.054, 3.38, 8.638], [2.48, 7.529, 8.93], [0.851, 4.919, 15.056], [2.256, 8.778, 11.605], [3.419, 1.204, 11.186], [1.089, 8.108, 8.626], [7.62, 7.162, 7.804], [9.89, 1.242, 5.263], [4.726, 0.668, 8.589], [6.078, 0.32, 11.186], [2.367, 2.256, 11.851], [8.622, 8.436, 7.801], [9.925, 9.614, 10.766], [7.34, 6.812, 9.404], [3.618, 1.377, 9.595], [2.552, 4.628, 13.073], [9.582, 4.357, 9.045], [0.354, 4.46, 6.814], [8.72, 8.534, 10.876], [4.675, 0.869, 5.329], [4.265, 4.461, 6.498], [9.763, 0.458, 11.682], [3.661, 10.243, 5.934], [2.429, 5.892, 9.047], [8.454, 5.859, 7.22], [2.859, 10.287, 11.71], [5.608, 1.663, 7.666], [7.23, 6.811, 12.112], [6.298, 7.531, 6.917], [3.009, 4.907, 19.131], [7.008, 1.868, 23.422], [8.197, 8.962, 19.236], [5.57, 1.867, 21.896], [9.656, 8.659, 15.905], [10.825, 5.362, 21.892], [6.682, 10.616, 21.609], [9.453, 5.361, 23.36], [4.156, 7.122, 21.416], [10.82, 1.866, 21.893], [9.141, 4.118, 17.157], [5.567, 8.868, 21.902], [4.154, 10.62, 21.413], [8.155, 10.615, 22.994], [9.414, 3.607, 21.408], [3.947, 7.049, 19.29], [8.158, 7.115, 22.994], [8.158, 3.612, 22.992], [1.437, 8.647, 15.849], [10.418, 2.279, 15.197], [4.197, 8.872, 23.374], [3.305, 7.721, 15.98], [7.97, 5.958, 18.858], [9.408, 7.117, 21.409], [3.918, 10.745, 19.215], [9.508, 10.734, 19.263], [1.756, 8.867, 23.421], [10.46, 5.168, 19.684], [2.905, 7.117, 22.998], [8.638, 4.034, 19.027], [6.691, 3.615, 21.6], [5.485, 1.757, 19.734], [8.246, 1.761, 18.891], [4.646, 3.659, 19.266], [1.442, 3.614, 21.601], [7.014, 5.363, 23.422], [6.618, 1.802, 17.732], [4.192, 9.083, 14.987], [4.656, 2.663, 17.306], [2.907, 3.615, 22.995], [10.726, 1.868, 19.772], [2.741, 10.447, 17.585], [1.434, 7.117, 21.608], [5.368, 8.69, 19.792], [1.432, 10.618, 21.607], [1.532, 3.491, 19.211], [2.903, 10.618, 22.998], [9.449, 8.867, 23.364], [7.756, 8.487, 16.565], [9.406, 7.203, 19.292], [4.198, 1.867, 23.37], [4.163, 3.613, 21.412], [6.514, 8.706, 18.131], [6.683, 7.118, 21.61], [1.761, 5.364, 23.421], [10.819, 8.868, 21.894], [5.574, 5.364, 21.897], [3.016, 2.136, 19.415], [5.662, 10.462, 17.785], [10.71, 8.936, 19.799], [9.404, 10.618, 21.407], [6.662, 3.752, 18.382], [2.963, 3.301, 15.316], [7.009, 8.866, 23.424], [10.258, 10.174, 17.508], [10.282, 7.511, 17.579], [1.756, 1.87, 23.422], [7.561, 1.55, 16.034], [1.444, 8.945, 18.107], [5.322, 5.511, 19.822], [4.202, 5.366, 23.366], [9.448, 1.862, 23.367], [10.559, 3.704, 16.16], [6.393, 10.032, 14.768], [7.935, 5.077, 14.005], [2.52, 7.235, 17.825], [8.225, 1.808, 13.381], [4.78, 1.54, 14.873], [2.894, 8.961, 19.608], [9.262, 10.203, 14.82], [8.978, 1.402, 14.97], [6.937, 5.569, 16.462], [4.857, 7.691, 12.762], [5.064, 7.358, 17.488], [2.46, 7.935, 12.937], [1.223, 3.38, 17.384], [0.509, 6.52, 13.047], [2.354, 0.554, 15.255], [6.381, 3.375, 13.241]]}, "run_times": ["melt and quench of 2 cells with the learned potential PET-MAD, 64 runs (161 atoms): 2,512 to 5,317 s each on 4 vCPUs (AMD EPYC, Intel Xeon).", "r²SCAN relaxation, 128 runs (161 atoms): 124 to 1,238 s each on 16 vCPUs (AMD EPYC, Intel Xeon).", "HSE06 single point, 4 runs (161 atoms): 548 to 778 s each on 16 vCPUs (AMD EPYC, Intel Xeon)."]}